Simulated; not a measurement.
{"formula": "HfPd6Au", "space_group": "P4/mmm", "property": "orbital make-up of the electronic states", "method": {"name": "r²SCAN, with Löwdin's projections of the states", "program": "our DFT code", "known_error": "In our tests on 61 crystals, our DFT code and VASP agreed within 0.05 eV on a centre and 1 point on a share nine times in ten, but another choice of orbitals often changes a share by 10 to 60% of itself, and typically moves a centre by 0.1 eV, or by 0.3 for an early metal's d and 0.7 for a metal's p."}, "notes": ["Our DFT code projects the states on free atoms' orbitals, made orthogonal by Löwdin's method, and our own script averages over energy, so counts and shares are approximate.", "A shell's centre is the mean energy of the middle 80% of its filled states, over all its element's atoms, and its marks are the means around their 10% and 90% points. Its count includes its share of the bonds, so a formally empty shell has one too.", "Energies are from the Fermi level, and states are counted down to −12 eV, or −17 for Hf 5d. A shell may have gaps between its marks, so its centre is a mean and needn't be a level. Weight in a distant band can pull a mark far out, and the centre too.", "Densities of states are of both spins, and are converged to about 5%, except beside narrow peaks and in dips. Those at the Fermi level are averaged over about 0.1 eV, so beside a steep edge they take in its tail.", "The rest of the states lies in shells that aren't named, such as most elements' outer s, or in no orbital, as between the atoms. Most metals' empty p shells aren't projected on, so their neighbours' counts and shares take in part of that weight.", "These states are calculated without spin–orbit coupling, which would split Au 5d and Hf 5d."], "values": {"filled_shells": {"Hf 5d": {"electrons_per_atom": 2.6, "centre_eV": -3.07, "lower_mark_eV": -5.0, "upper_mark_eV": -0.8}, "Pd 4d": {"electrons_per_atom": 9.3, "centre_eV": -2.61, "lower_mark_eV": -4.7, "upper_mark_eV": -0.8}, "Au 5d": {"electrons_per_atom": 9.7, "centre_eV": -4.12, "lower_mark_eV": -5.4, "upper_mark_eV": -1.5}}, "states_at_the_fermi_level_per_eV_per_atom": 0.57, "mean_states_per_eV_per_atom_in_ranges_from_the_fermi_level": {"−1.5 to 0 eV": 1.37, "−0.3 to 0 eV": 0.89, "0 to 0.3 eV": 0.37, "0 to 1.5 eV": 0.25}, "shares_at_the_fermi_level_percent": {"Pd 4d": 75, "Hf 5d": 6, "Au 5d": 4, "the rest": 16}, "states_at_the_fermi_level_per_eV_per_atom_of_its_element": {"Hf 5d": 0.26, "Pd 4d": 0.57, "Au 5d": 0.17}}, "structure": {"cell": {"a": 5.618, "c": 3.978}, "sites": [["Hf", "1a", 0, 0, 0], ["Pd", "2f", 0, 0.5, 0], ["Pd", "4k", 0.2471, 0.2471, 0.5], ["Au", "1c", 0.5, 0.5, 0]], "relaxed_in": "r²SCAN", "starting_structure": "a calculated one from the Alexandria database"}, "ground_state": {"method": "r²SCAN", "program": "our DFT code", "energy_above_hull_meV_per_atom": 3, "magnetic_order": "none"}, "notes_on_the_results": {"notes": ["Within 1.5 eV of the Fermi level the density of states, per eV and atom and averaged over about 0.1 eV, is highest (2.00) at the lower end of that range. Within 1.5 eV of the Fermi level it is lowest (0.14) at +1.05 eV."]}, "run_times": {"this_property": ["Our DFT code, r²SCAN single point with density of states (8 atoms, 441 k-points, 2,448-point k-mesh for the density of states): 17 s on 16 vCPUs (AMD EPYC)."]}}